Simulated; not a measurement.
{"material": "amorphous SiO₂/largely crystalline HfO₂ with an oxide layer of 75% Ti and 25% Y", "family": "dipole layers between amorphous silica and largely crystalline hafnia", "design": {"dopant": "Ti", "codopant": "Y", "share": 25}, "added_cations_1e14_per_cm2": {"Ti": 5.44, "Y": 1.81}, "method": "Learned potentials made this structure. NEP89 quenched the two films, and PET-MAD relaxed them, and then, with every mass set to 25 u, melted the middle of the stack at 5000 K, held it at 3200 K for 4.5 ps, cooled it to 1400 K in 9 ps and then to 100 K, and relaxed it. r²SCAN at 500 eV (PAW, Γ point, dipole correction) then relaxed it for up to 12 steps, towards 0.12 eV/Å. Atoms tagged 0 stayed where the potentials put them, and those tagged 2 moved as one body. The undoped stacks' and crystalline oxides' values were calculated beforehand in the DFT code, with the same PAW files. A threshold shift is the vacuum step of a blank, which is the same stack with a layer of HfO₂, less this stack's.", "check_against_measurements": "This method missed its check: for six elements, differences between mean shifts were 0.32 V off, where 0.25 was allowed and predicting no change gives 0.44. That supports a large change's direction, and not its size. The other quantities are unchecked. Measured with Ti alone, in other stacks: about +0.25 V for 1 nm of its oxide (Maeng et al., Applied Physics Letters 96, 082905, 2010). Measured with Y alone, in other stacks: −0.14 V for 0.1 nm of its oxide, and −0.22 V for 0.7 nm (Zheng et al., IEEE Transactions on Electron Devices, 2022).", "limits": "There is no silicon channel, gate metal or fixed charge, and the layer was put at the interface by hand. The potentials have no explicit long-range electrostatics. PET-MAD's energies favour large dipoles more than r²SCAN's do, so it probably exaggerates differences between layers. The slab's free faces can set its gap. The melt's height is fixed by an assumed volume for each oxide, which the added thickness mostly repeats.", "note": "This is one small glass. Its step scatters from glass to glass by 0.6 to 1.2 V, depending on the layer, so only the mean of many is a prediction. A state's shares are as the DFT code divides it among the atoms, and another division would give other shares.", "zero_of_the_shifts": "The blank only adds HfO₂ to HfO₂, which should shift nothing, yet its vacuum step lies 0.26 ± 0.05 V from that of the stack with no layer, for an unknown cause. So the zero of these shifts is unsure by about that much, and those from the blank were mostly more negative than the measured ones. This layer's mean shift is negative from the blank and positive from the stack with no layer, so the calculation doesn't show which way it moves a threshold.", "threshold_shift_of_all_cells_V": {"mean": -0.105, "standard_error": 0.063, "cells": 127, "mean_from_the_stack_with_no_layer": 0.158}, "r2SCAN": {"vacuum_step_hafnia_less_silica_eV": -1.581, "slab_gap_eV": 3.498, "highest_filled_state_shares": {"Si": 0.02, "O": 0.95, "Hf": 0.02, "Ti": 0.01, "Y": 0.0}, "lowest_empty_state_shares": {"Si": 0.01, "O": 0.21, "Hf": 0.03, "Ti": 0.75, "Y": 0.01}, "threshold_shift_V": -0.336, "largest_force_left_eV_per_angstrom": 0.2, "dopants": {"Ti": {"effective_coordination_number": 4.23, "oxygen_bond_angstrom": 1.866, "share_of_its_oxygens_on_Si": 0.17, "share_of_its_oxygens_on_Hf": 0.65}, "Y": {"effective_coordination_number": 4.68, "oxygen_bond_angstrom": 2.252, "share_of_its_oxygens_on_Si": 0.29, "share_of_its_oxygens_on_Hf": 0.43}}, "Si_O_Si_bridges": 44, "oxygens_on_one_Si": 8, "O_O_bonds": 0}, "structure_from_the_learned_potentials": {"cell_angstrom": [10.5, 10.5, 29.0], "elements": "Si Si O O Si O Si O O O O O Si O O O Si O O O O Si O O Si O O O O O Si O O O O O O Si O O Si O O O Si O O O O O O Si O Si O O O Si O Si Si O Si Si Si Si Si O Si O Si O O O O Hf O Hf O O Hf O O Hf Hf Hf O Hf Hf O Hf O O O O O O O O Hf Hf O O O Hf Hf O Hf O O O O O Hf O O Hf Hf O O O Hf O O O O O Hf O O O Hf Hf O O O O Hf Hf Hf O O O O Ti O Ti O Y O O Ti O O O Ti O Y O O O O O Ti O Ti O", "tags": "11101100101010010100111100111001100011101110011100100000011110100000011022212222111112112111122221212221221222112112221111211121112221221121212111111111111111111111111", "positions_angstrom": [[0.051, 8.142, 11.328], [0.319, 3.166, 11.959], [9.602, 7.724, 10.077], [8.092, 8.083, 7.867], [0.094, 2.406, 9.12], [7.958, 5.568, 11.731], [3.524, 4.917, 7.893], [3.116, 3.634, 6.948], [2.818, 0.764, 10.557], [4.098, 6.416, 5.401], [4.378, 3.182, 11.777], [0.769, 2.7, 5.972], [9.194, 10.104, 13.115], [2.774, 8.664, 6.371], [2.64, 6.227, 7.534], [7.79, 1.606, 9.707], [5.498, 5.743, 6.033], [10.37, 3.351, 10.404], [1.29, 6.825, 5.445], [4.812, 10.078, 5.965], [4.802, 9.53, 10.495], [4.337, 4.538, 10.848], [2.663, 2.179, 14.889], [5.215, 1.573, 14.026], [6.309, 0.128, 6.159], [5.06, 5.32, 7.54], [2.045, 6.167, 13.891], [3.617, 5.723, 11.816], [3.442, 4.508, 9.477], [6.863, 2.955, 7.602], [2.055, 2.389, 6.928], [5.137, 1.575, 9.429], [1.066, 6.889, 11.592], [10.346, 6.828, 7.786], [1.585, 2.335, 8.486], [8.13, 5.674, 8.88], [1.001, 9.467, 11.161], [7.63, 0.774, 11.099], [6.507, 1.565, 11.918], [6.619, 6.899, 5.977], [1.24, 0.54, 10.867], [0.124, 0.878, 9.711], [6.53, 7.342, 10.248], [3.594, 10.123, 8.4], [2.75, 7.057, 6.14], [9.631, 3.469, 12.993], [5.85, 4.849, 10.357], [7.262, 9.721, 10.921], [6.418, 1.572, 5.4], [9.166, 7.465, 5.545], [9.013, 0.7, 11.92], [3.431, 10.082, 6.794], [10.021, 4.987, 6.035], [7.791, 7.989, 6.26], [2.642, 0.963, 6.43], [6.151, 4.342, 5.426], [6.517, 0.387, 7.744], [2.019, 5.786, 12.317], [9.587, 8.6, 12.576], [4.136, 0.287, 9.747], [5.579, 2.585, 12.743], [9.66, 3.036, 7.955], [7.169, 5.828, 10.348], [9.029, 7.041, 8.707], [10.364, 6.546, 6.175], [6.956, 3.012, 5.969], [6.589, 1.735, 8.63], [8.534, 3.008, 5.573], [9.867, 3.431, 6.38], [1.019, 1.656, 12.095], [6.04, 8.654, 11.086], [7.341, 9.453, 5.707], [6.078, 7.42, 23.594], [8.471, 9.169, 21.587], [3.271, 0.42, 23.541], [6.596, 4.574, 16.619], [5.749, 2.17, 21.783], [9.888, 0.416, 22.072], [6.078, 0.421, 23.594], [3.221, 9.171, 21.584], [0.542, 7.375, 18.296], [3.639, 7.533, 15.727], [1.709, 5.407, 18.34], [3.292, 2.053, 19.425], [0.299, 3.963, 17.841], [7.222, 9.169, 23.171], [4.501, 8.949, 17.979], [8.344, 2.278, 19.434], [4.636, 7.42, 22.067], [7.301, 3.914, 18.651], [0.457, 0.495, 18.282], [2.313, 9.698, 14.664], [7.016, 8.933, 17.874], [5.749, 5.669, 21.782], [3.22, 2.171, 21.585], [0.829, 0.417, 23.597], [3.22, 5.673, 21.585], [6.827, 0.728, 16.301], [8.519, 3.921, 23.546], [8.301, 5.684, 19.395], [1.974, 5.667, 23.172], [6.078, 3.921, 23.596], [0.499, 9.169, 21.784], [6.351, 3.869, 13.27], [7.223, 5.669, 23.172], [1.974, 2.168, 23.172], [9.708, 5.738, 17.989], [7.223, 2.169, 23.172], [0.828, 3.918, 23.6], [3.269, 3.92, 23.54], [7.085, 7.368, 19.841], [7.272, 6.375, 17.542], [8.47, 2.171, 21.588], [3.099, 9.141, 19.492], [9.599, 0.45, 19.956], [3.27, 7.42, 23.543], [9.886, 7.418, 22.072], [4.637, 3.921, 22.068], [1.959, 0.346, 19.616], [9.604, 3.969, 19.924], [8.018, 3.87, 15.58], [3.351, 5.744, 19.411], [0.498, 5.668, 21.785], [0.463, 7.306, 16.245], [4.364, 1.799, 17.714], [9.628, 7.433, 19.894], [0.498, 2.168, 21.787], [5.668, 0.166, 17.888], [4.071, 3.894, 19.916], [4.503, 0.335, 19.881], [0.83, 7.418, 23.597], [1.975, 9.167, 23.171], [9.886, 3.918, 22.073], [9.361, 6.203, 14.413], [8.519, 7.42, 23.547], [8.52, 0.418, 23.545], [4.49, 7.466, 19.977], [8.331, 9.209, 19.444], [4.638, 0.421, 22.069], [8.151, 4.662, 13.632], [5.749, 9.171, 21.781], [6.154, 8.598, 15.255], [8.47, 5.672, 21.587], [7.167, 0.627, 19.213], [6.236, 10.388, 14.857], [6.682, 5.997, 14.98], [3.142, 9.092, 16.201], [10.3, 0.19, 14.091], [8.01, 7.576, 15.766], [1.985, 7.458, 19.721], [4.459, 0.018, 15.942], [1.401, 0.734, 14.725], [4.824, 5.928, 18.02], [1.014, 0.788, 16.436], [4.946, 3.703, 15.916], [5.819, 7.45, 18.473], [9.828, 9.204, 18.067], [4.933, 6.955, 14.09], [0.61, 4.4, 15.944], [1.623, 2.603, 18.529], [1.482, 4.28, 12.153], [1.918, 9.057, 17.724], [7.815, 10.025, 13.947], [0.567, 5.978, 15.075], [5.622, 8.22, 12.567], [4.225, 2.073, 15.675], [9.636, 2.145, 17.946]]}, "structure_after_r2SCAN": {"cell_angstrom": [10.5, 10.5, 29.0], "elements": "Si Si O O Si O Si O O O O O Si O O O Si O O O O Si O O Si O O O O O Si O O O O O O Si O O Si O O O Si O O O O O O Si O Si O O O Si O Si Si O Si Si Si Si Si O Si O Si O O O O Hf O Hf O O Hf O O Hf Hf Hf O Hf Hf O Hf O O O O O O O O Hf Hf O O O Hf Hf O Hf O O O O O Hf O O Hf Hf O O O Hf O O O O O Hf O O O Hf Hf O O O O Hf Hf Hf O O O O Ti O Ti O Y O O Ti O O O Ti O Y O O O O O Ti O Ti O", "tags": "11101100101010010100111100111001100011101110011100100000011110100000011022212222111112112111122221212221221222112112221111211121112221221121212111111111111111111111111", "positions_angstrom": [[0.149, 8.152, 11.246], [0.42, 3.23, 11.924], [9.613, 7.736, 10.068], [8.092, 8.083, 7.867], [0.1, 2.428, 9.116], [7.952, 5.662, 11.673], [3.524, 4.917, 7.893], [3.116, 3.634, 6.948], [2.852, 0.825, 10.546], [4.098, 6.416, 5.401], [4.444, 3.172, 11.717], [0.769, 2.7, 5.972], [9.249, 10.065, 13.156], [2.774, 8.664, 6.371], [2.64, 6.227, 7.534], [7.76, 1.575, 9.743], [5.498, 5.743, 6.033], [10.418, 3.387, 10.392], [1.29, 6.825, 5.445], [4.812, 10.078, 5.965], [4.853, 9.576, 10.445], [4.408, 4.51, 10.777], [2.626, 2.464, 14.624], [5.131, 1.619, 13.892], [6.309, 0.128, 6.159], [5.06, 5.32, 7.54], [2.196, 6.26, 13.724], [3.746, 5.746, 11.714], [3.448, 4.49, 9.461], [6.863, 2.955, 7.602], [2.055, 2.389, 6.928], [5.116, 1.623, 9.379], [1.168, 6.883, 11.434], [10.346, 6.828, 7.786], [1.585, 2.335, 8.486], [8.13, 5.674, 8.88], [1.096, 9.466, 11.018], [7.614, 0.619, 11.055], [6.323, 1.16, 11.859], [6.619, 6.899, 5.977], [1.283, 0.554, 10.828], [0.11, 0.915, 9.742], [6.381, 7.27, 10.176], [3.594, 10.123, 8.4], [2.75, 7.057, 6.14], [9.794, 3.585, 12.988], [5.92, 4.743, 10.27], [7.366, 9.558, 10.778], [6.418, 1.572, 5.4], [9.166, 7.465, 5.545], [8.927, 0.656, 11.984], [3.431, 10.082, 6.794], [10.021, 4.987, 6.035], [7.791, 7.989, 6.26], [2.642, 0.963, 6.43], [6.151, 4.342, 5.426], [6.517, 0.387, 7.744], [2.141, 5.809, 12.174], [9.81, 8.634, 12.564], [4.153, 0.32, 9.721], [5.642, 2.455, 12.577], [9.66, 3.036, 7.955], [7.15, 5.819, 10.29], [9.029, 7.041, 8.707], [10.364, 6.546, 6.175], [6.956, 3.012, 5.969], [6.589, 1.735, 8.63], [8.534, 3.008, 5.573], [9.867, 3.431, 6.38], [1.042, 1.66, 12.106], [6.04, 8.625, 11.009], [7.341, 9.453, 5.707], [6.215, 7.589, 23.282], [8.607, 9.338, 21.274], [3.407, 0.588, 23.229], [6.572, 4.77, 16.418], [5.886, 2.339, 21.471], [10.024, 0.585, 21.76], [6.214, 0.589, 23.282], [3.358, 9.34, 21.272], [0.663, 7.523, 18.027], [3.429, 7.907, 15.47], [1.836, 5.554, 18.048], [3.414, 2.227, 19.123], [0.419, 4.123, 17.572], [7.358, 9.338, 22.859], [4.609, 9.103, 17.727], [8.503, 2.431, 19.108], [4.773, 7.589, 21.755], [7.402, 4.083, 18.398], [0.627, 0.636, 17.946], [2.45, 10.041, 14.049], [7.114, 9.114, 17.6], [5.886, 5.838, 21.47], [3.357, 2.34, 21.273], [0.965, 0.585, 23.285], [3.357, 5.842, 21.273], [6.838, 0.78, 15.946], [8.655, 4.09, 23.234], [8.409, 5.858, 19.078], [2.11, 5.836, 22.86], [6.214, 4.09, 23.284], [0.635, 9.337, 21.472], [6.716, 3.538, 12.961], [7.36, 5.838, 22.86], [2.11, 2.336, 22.86], [9.827, 5.906, 17.704], [7.359, 2.338, 22.86], [0.965, 4.087, 23.288], [3.405, 4.088, 23.228], [7.208, 7.54, 19.538], [7.376, 6.547, 17.241], [8.607, 2.34, 21.276], [3.214, 9.287, 19.203], [9.748, 0.627, 19.641], [3.407, 7.589, 23.231], [10.022, 7.586, 21.76], [4.774, 4.09, 21.756], [2.091, 0.527, 19.32], [9.753, 4.116, 19.597], [8.027, 4.024, 15.457], [3.48, 5.904, 19.095], [0.635, 5.836, 21.473], [0.6, 7.488, 15.972], [4.529, 2.024, 17.446], [9.757, 7.613, 19.596], [0.634, 2.337, 21.475], [5.739, 0.31, 17.616], [4.197, 4.068, 19.608], [4.631, 0.511, 19.576], [0.966, 7.586, 23.285], [2.111, 9.335, 22.859], [10.022, 4.086, 21.761], [9.388, 6.319, 14.231], [8.656, 7.589, 23.234], [8.656, 0.587, 23.232], [4.625, 7.604, 19.675], [8.464, 9.397, 19.124], [4.774, 0.59, 21.757], [8.207, 4.706, 13.512], [5.885, 9.339, 21.469], [5.956, 8.674, 15.17], [8.607, 5.84, 21.275], [7.301, 0.81, 18.875], [6.154, 10.387, 14.609], [6.62, 6.076, 14.685], [2.928, 9.495, 15.836], [10.252, 0.304, 14.148], [7.959, 7.748, 15.356], [2.12, 7.583, 19.452], [4.403, 0.2, 15.758], [1.461, 0.967, 14.322], [4.927, 6.103, 17.661], [1.493, 0.683, 16.137], [4.955, 3.892, 15.578], [5.934, 7.643, 18.172], [9.929, 9.385, 17.754], [4.745, 7.053, 13.99], [0.669, 4.557, 15.677], [1.779, 2.738, 18.147], [1.641, 4.289, 12.036], [1.967, 9.203, 17.545], [7.906, 9.671, 13.978], [0.614, 6.139, 14.843], [5.628, 8.285, 12.517], [4.179, 2.285, 15.446], [9.794, 2.275, 17.595]]}, "run_times": ["melt and quench of 2 cells with the learned potential PET-MAD, 64 runs (167 atoms): 3,027 to 7,310 s each on 4 vCPUs (AMD EPYC, Intel Xeon).", "r²SCAN relaxation, 128 runs (167 atoms): 113 to 884 s each on 16 vCPUs (AMD EPYC, Intel Xeon).", "HSE06 single point, 4 runs (167 atoms): 478 to 940 s each on 16 vCPUs (AMD EPYC, Intel Xeon)."]}